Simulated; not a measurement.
{"formula": "Na3NiH5", "space_group": "Cmcm", "property": "electronic permittivity and Born charges", "method": {"name": "HSE06 perturbation theory, with the ions held, on the structure from r²SCAN", "program": "dft", "known_error": "In our tests of HSE06 on 19 crystals without moments, the electronic permittivity was typically 2% from the measured one, and at worst 35% too low."}, "notes": ["The indices and the reflectance, at normal incidence, hold well below the gap and above the vibrations, and the polarisability is by Clausius and Mossotti's relation. A single permittivity is a mean over directions, and the single index and the reflectance follow from the mean electronic permittivity. The principal indices are listed lowest first, and the birefringence is their spread.", "Tensors have x along a and y in the plane of a and b, and a Born tensor is that of the atom at its site's listed position, with a row for each direction of the field. An element's sites are numbered in the structure's order.", "The structure's stability wasn't tested in HSE06."], "caution": "Some of these results are doubtful; see the notes after them.", "values": {"electronic_permittivity": 4.07, "refractive_index": 2.02, "principal_refractive_indices": [1.963, 1.97, 2.116], "birefringence": 0.153, "reflectance_below_the_gap": 0.114, "electronic_polarisability_Å3_per_formula_unit": 11.6, "electronic_permittivity_tensor": [[3.88, 0, 0], [0, 4.48, 0], [0, 0, 3.85]], "born_charges_e": [{"site": "Na1", "mean": 1.17, "tensor": [[1.21, 0, 0], [0, 1.11, 0], [0, 0, 1.17]]}, {"site": "Na2", "mean": 1.01, "tensor": [[1.02, 0, 0], [0, 0.98, 0.1], [0, 0.04, 1.02]]}, {"site": "Ni", "mean": -0.58, "tensor": [[-0.32, 0, 0], [0, -1.04, 0], [0, 0, -0.38]]}, {"site": "H1", "mean": -0.8, "tensor": [[-0.52, 0, 0], [0, -1.28, 0], [0, 0, -0.61]]}, {"site": "H2", "mean": -0.48, "tensor": [[-0.03, 0, 0], [0, -0.29, -0.06], [0, -0.1, -1.12]]}, {"site": "H3", "mean": -0.42, "tensor": [[-1.17, 0.01, 0], [0.05, -0.1, 0], [0, 0, 0.02]]}]}, "structure": {"cell": {"a": 7.536, "b": 6.89, "c": 7.402}, "sites": [["Na", "4c", 0, 0.1723, 0.25], ["Na", "8e", 0.2919, 0, 0], ["Ni", "4c", 0, 0.7472, 0.25], ["H", "4c", 0, 0.5069, 0.25], ["H", "8f", 0, 0.2048, 0.5494], ["H", "8g", 0.2002, 0.7722, 0.25]], "relaxed_in": "r²SCAN", "starting_structure": "a calculated one from the Open Quantum Materials Database"}, "ground_state": {"method": "r²SCAN", "program": "dft", "energy_above_hull_meV_per_atom": 9, "magnetic_order": "none"}, "notes_on_the_results": {"notes": ["Where the gap without exact exchange is narrow or closed, as it is here, HSE06's electronic permittivity can be far off.", "The remaining notes are on the crystal's structure and ground state.", "At its size, the gap in r²SCAN is typically 20 to 40% too narrow, by our tests, and can be under half the real one."]}, "run_times": {"this_property": ["HSE06 single point (18 atoms, 48 k-points): 23 s on 16 vCPUs (AMD EPYC).", "HSE06 DFPT permittivity and Born charges with their ground state (18 atoms, 48 k-points, further k-points of its own for the field's response): 95 s on 16 vCPUs (AMD EPYC).", "Together these used 31 vCPU-minutes."]}}